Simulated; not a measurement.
{"material": "amorphous La₀.₉Be₀.₁O₀.₈₈N₀.₃₈ on GaN", "family": "amorphous insulators on GaN and silicon carbide", "design": {"channel": "GaN", "host": "La", "guest": "Be", "share": 0.1, "nitrogen": 0.3}, "what": "one cell of amorphous La₀.₉Be₀.₁O₀.₈₈N₀.₃₈", "formula": "Be4La38N16O37", "method": "Quenched from the melt with the learned potential PET-MAD, which also gave the vibrations, and relaxed with its cell in r²SCAN (our DFT code). The gap with vibrations is from one snapshot, so its difference from the gap at rest is noisy. A gap is at Γ. It passes over one filled level for every 20 anions, and up to as many empty ones that are spread over fewer than ten atoms. The optical permittivity is from r²SCAN in VASP.", "check_against_measurements": {"summary": "Barriers for holes were compared with 18 photoemission values from three groups, mostly of simple oxides on GaN. A change of insulator within one group's values was 0.63 eV off, against 1.03 eV for predicting no change, but among the metal oxides alone it was hardly better than predicting no change. Barriers for electrons failed the same check (1.6 eV off, no better than no change), and oxynitrides, the interface's own dipole and the other properties are unchecked.", "properties": {"barrier for holes": {"bar": "missed, with an error in a change of 0.63 eV, where 0.5 was allowed and predicting no change gives 1.03", "least_change_taken_as_resolved": "0.65 eV"}}, "failed": {"barrier for electrons": "an error in a change of 1.63 eV, against a bar of 0.50 and 1.60 for predicting no change"}}, "known_limit": "Against 12 measured cases on GaN and SiC, ten of this method's conduction edges were within about 0.8 eV, as often high as low. MgO's was about 3 eV too low, and that of an oxide of Al and Ti 1.5 eV too high. So a change in the barrier for electrons between insulators was no better than predicting none.", "caveats": ["By our own rule, a cell is partly crystallised if its cations' strongest Bragg peak is over half a perfect crystal's. Glassy ones have 0.15 to 0.4 of it, and some lie between.", "The hybrid's gaps of these glasses can miss those of real films by about 2 eV either way. Silica's is 9.9 eV against a measured 8.9 (Afanas'ev and Stesmans, 2000), and MgO's barriers on GaN are 2.3 eV for holes and 0.1 for electrons, against a measured 1.2 and 2.8 (Supardan and colleagues, 2019)."], "quench_ps": 13.8, "partly_crystallised": false, "density_g_cm3": 5.854, "optical_permittivity_zz": 4.936, "gap_ev": {"r2scan": 2.062, "hse06": 2.748, "dielectric_dependent_pbe0": 3.144, "dielectric_dependent_pbe0_with_vibrations": 3.094}, "cations": {"Be": {"anions_around": 3.25, "median_bond_angstrom": 1.651}, "La": {"anions_around": 5.921, "median_bond_angstrom": 2.485}}, "largest_force_left_ev_angstrom": 0.041, "structure_from_learned_potential": {"lattice_angstrom": [[11.958, 0.0, 0.0], [0.0, 11.958, 0.0], [0.0, 0.0, 11.958]], "sites_fractional": [["La", 0.3504, 0.2027, 0.8845], ["O", 0.2673, 0.7841, 0.8095], ["La", 0.2016, 0.5111, 0.9248], ["La", 0.576, 0.4079, 0.7517], ["O", 0.5851, 0.8727, 0.3741], ["La", 0.8277, 0.6071, 0.5702], ["La", 0.5784, 0.4742, 0.445], ["O", 0.8196, 0.5697, 0.0743], ["O", 0.7054, 0.448, 0.5933], ["La", 0.7361, 0.7886, 0.7999], ["O", 0.6937, 0.6309, 0.4063], ["O", 0.7175, 0.3354, 0.3667], ["O", 0.081, 0.1943, 0.2679], ["La", 0.8666, 0.4966, 0.893], ["O", 0.1975, 0.3049, 0.6137], ["La", 0.6084, 0.0873, 0.7957], ["O", 0.1915, 0.358, 0.3649], ["Be", 0.0782, 0.2964, 0.3543], ["O", 0.4505, 0.3311, 0.3772], ["N", 0.9865, 0.0479, 0.067], ["O", 0.4804, 0.6912, 0.0649], ["La", 0.078, 0.9799, 0.2429], ["N", 0.2213, 0.8611, 0.3147], ["La", 0.6184, 0.0608, 0.3716], ["La", 0.0888, 0.7441, 0.4152], ["La", 0.9509, 0.7211, 0.0863], ["O", 0.2396, 0.5982, 0.4464], ["La", 0.347, 0.6216, 0.6885], ["N", 0.9673, 0.9141, 0.386], ["N", 0.3928, 0.0104, 0.8471], ["La", 0.5783, 0.3029, 0.2264], ["La", 0.254, 0.9598, 0.7], ["N", 0.1481, 0.0883, 0.8236], ["N", 0.6889, 0.1133, 0.1934], ["La", 0.9544, 0.0032, 0.8402], ["La", 0.0506, 0.7027, 0.756], ["N", 0.6301, 0.4959, 0.1811], ["N", 0.4698, 0.2417, 0.7287], ["La", 0.2943, 0.2133, 0.2474], ["La", 0.2009, 0.9718, 0.9835], ["O", 0.2746, 0.5581, 0.1138], ["La", 0.7845, 0.9758, 0.0614], ["Be", 0.3477, 0.6797, 0.4403], ["O", 0.321, 0.0668, 0.538], ["O", 0.3976, 0.3482, 0.1523], ["Be", 0.8361, 0.2109, 0.801], ["O", 0.042, 0.8961, 0.6906], ["O", 0.3645, 0.8939, 0.0649], ["La", 0.5672, 0.7552, 0.5323], ["O", 0.1225, 0.8253, 0.0954], ["N", 0.4411, 0.6446, 0.3449], ["N", 0.8539, 0.6346, 0.7578], ["La", 0.4905, 0.0407, 0.081], ["N", 0.1705, 0.5416, 0.7251], ["O", 0.5425, 0.1924, 0.9745], ["O", 0.1725, 0.3238, 0.9257], ["O", 0.2779, 0.1249, 0.077], ["La", 0.472, 0.5007, 0.0297], ["N", 0.368, 0.7767, 0.5362], ["La", 0.2903, 0.7489, 0.162], ["N", 0.6655, 0.4535, 0.9457], ["O", 0.5511, 0.7421, 0.7338], ["O", 0.7658, 0.9624, 0.7316], ["N", 0.9466, 0.6613, 0.2939], ["La", 0.7329, 0.2681, 0.0031], ["La", 0.4497, 0.8181, 0.8945], ["N", 0.7793, 0.1109, 0.4686], ["La", 0.5907, 0.6972, 0.2234], ["La", 0.1244, 0.4696, 0.5395], ["O", 0.4585, 0.4768, 0.5965], ["La", 0.8068, 0.2765, 0.5614], ["O", 0.77, 0.8129, 0.163], ["La", 0.8386, 0.4826, 0.2586], ["La", 0.8834, 0.9729, 0.5713], ["La", 0.3713, 0.2578, 0.5634], ["O", 0.4424, 0.0924, 0.2747], ["La", 0.0347, 0.2358, 0.0543], ["N", 0.8719, 0.3184, 0.1432], ["O", 0.0157, 0.6367, 0.5649], ["O", 0.9702, 0.333, 0.4198], ["O", 0.6147, 0.934, 0.9523], ["O", 0.4012, 0.5134, 0.8526], ["O", 0.7716, 0.7962, 0.5627], ["La", 0.3672, 0.9325, 0.4081], ["O", 0.7211, 0.2598, 0.753], ["O", 0.9149, 0.2971, 0.8792], ["O", 0.7918, 0.1154, 0.8984], ["La", 0.0837, 0.2584, 0.758], ["La", 0.8125, 0.8004, 0.3488], ["Be", 0.7029, 0.5108, 0.0641], ["O", 0.0304, 0.6039, 0.942], ["La", 0.8649, 0.1877, 0.2916], ["O", 0.9165, 0.1609, 0.6993], ["O", 0.882, 0.8423, 0.9303], ["La", 0.3221, 0.4885, 0.2917]]}, "structure_after_r2scan": {"lattice_angstrom": [[11.99, 0.08, 0.264], [0.08, 12.205, 0.03], [0.264, 0.03, 11.891]], "sites_fractional": [["La", 0.3535, 0.2051, 0.8684], ["O", 0.2766, 0.7849, 0.8144], ["La", 0.1984, 0.5019, 0.925], ["La", 0.5826, 0.4089, 0.7539], ["O", 0.5903, 0.8674, 0.3746], ["La", 0.8294, 0.5995, 0.5718], ["La", 0.5876, 0.474, 0.4502], ["O", 0.8071, 0.5732, 0.0782], ["O", 0.7167, 0.438, 0.5919], ["La", 0.7442, 0.7907, 0.7963], ["O", 0.6919, 0.6275, 0.4044], ["O", 0.7141, 0.3304, 0.3674], ["O", 0.0751, 0.1964, 0.2732], ["La", 0.8664, 0.4934, 0.8999], ["O", 0.2146, 0.2975, 0.6116], ["La", 0.6185, 0.0881, 0.7939], ["O", 0.1799, 0.3661, 0.3555], ["Be", 0.0694, 0.3001, 0.3565], ["O", 0.4461, 0.3511, 0.3907], ["N", 0.9745, 0.0559, 0.0767], ["O", 0.4828, 0.6917, 0.0576], ["La", 0.0728, 0.9764, 0.2458], ["N", 0.2111, 0.8591, 0.316], ["La", 0.6155, 0.0539, 0.3724], ["La", 0.0829, 0.7363, 0.4098], ["La", 0.9501, 0.7231, 0.0832], ["O", 0.2554, 0.5878, 0.4656], ["La", 0.3452, 0.631, 0.6967], ["N", 0.9637, 0.8979, 0.387], ["N", 0.3866, 0.0147, 0.8521], ["La", 0.5718, 0.3022, 0.2354], ["La", 0.2569, 0.9464, 0.6966], ["N", 0.1449, 0.0848, 0.8208], ["N", 0.6832, 0.1168, 0.1914], ["La", 0.9577, 0.0019, 0.8358], ["La", 0.0434, 0.6969, 0.7559], ["N", 0.6162, 0.4951, 0.1871], ["N", 0.4799, 0.2458, 0.7059], ["La", 0.2824, 0.2182, 0.2449], ["La", 0.2081, 0.9787, 0.9847], ["O", 0.2753, 0.558, 0.1107], ["La", 0.7819, 0.9781, 0.0616], ["Be", 0.3453, 0.6815, 0.4416], ["O", 0.337, 0.042, 0.5395], ["O", 0.3965, 0.3482, 0.1574], ["Be", 0.8404, 0.2098, 0.7998], ["O", 0.0443, 0.8895, 0.6895], ["O", 0.3693, 0.9028, 0.0789], ["La", 0.5664, 0.7502, 0.5463], ["O", 0.1185, 0.8314, 0.0924], ["N", 0.4147, 0.6708, 0.3191], ["N", 0.8515, 0.6255, 0.7598], ["La", 0.4848, 0.0541, 0.0819], ["N", 0.1715, 0.5425, 0.7303], ["O", 0.5398, 0.1953, 0.9623], ["O", 0.1707, 0.3189, 0.9188], ["O", 0.2752, 0.1319, 0.0753], ["La", 0.468, 0.5017, 0.0301], ["N", 0.3648, 0.7759, 0.539], ["La", 0.2879, 0.7477, 0.1578], ["N", 0.6646, 0.4501, 0.9499], ["O", 0.5583, 0.7709, 0.7415], ["O", 0.7695, 0.9638, 0.73], ["N", 0.9429, 0.656, 0.2901], ["La", 0.7303, 0.2664, 0.0009], ["La", 0.4558, 0.8293, 0.9013], ["N", 0.7749, 0.1011, 0.4629], ["La", 0.5868, 0.6963, 0.2176], ["La", 0.1339, 0.4662, 0.5502], ["O", 0.5123, 0.5595, 0.6066], ["La", 0.8064, 0.2686, 0.5581], ["O", 0.7755, 0.8175, 0.1631], ["La", 0.8361, 0.4857, 0.257], ["La", 0.8849, 0.9683, 0.5648], ["La", 0.3781, 0.2278, 0.5475], ["O", 0.4382, 0.1115, 0.2858], ["La", 0.0329, 0.2329, 0.0514], ["N", 0.8675, 0.3242, 0.1393], ["O", 0.0173, 0.6272, 0.5658], ["O", 0.9623, 0.3296, 0.4287], ["O", 0.6127, 0.945, 0.9548], ["O", 0.4023, 0.4975, 0.8507], ["O", 0.7733, 0.7873, 0.5708], ["La", 0.3687, 0.9127, 0.3952], ["O", 0.7254, 0.2618, 0.7593], ["O", 0.9156, 0.2931, 0.8762], ["O", 0.7934, 0.1152, 0.8956], ["La", 0.0862, 0.2497, 0.7521], ["La", 0.806, 0.7936, 0.3498], ["Be", 0.695, 0.508, 0.07], ["O", 0.0278, 0.6004, 0.9436], ["La", 0.8592, 0.1904, 0.2839], ["O", 0.9194, 0.1589, 0.6948], ["O", 0.8881, 0.8406, 0.9247], ["La", 0.3239, 0.4917, 0.294]]}, "run_times": ["r²SCAN and HSE06 on the channel's crystal in our DFT code (4 atoms): 11 s on 16 vCPUs (Intel Xeon).", "melt, quench and vibrations of the glass with PET-MAD, 6 runs (95 atoms): 793 to 861 s each on 4 vCPUs (Intel Xeon).", "r²SCAN relaxation of the glass in our DFT code, 6 runs (95 atoms): 405 to 905 s each on 16 vCPUs (Intel Xeon).", "levels of the glass in our DFT code, once with HSE06 and twice with dielectric-dependent PBE0, 6 runs (95 atoms): 478 to 584 s each on 16 vCPUs (Intel Xeon).", "melt and quench of the insulator on the channel with PET-MAD, 10 runs (282 atoms): 1,206 to 2,234 s each on 16 vCPUs (AMD EPYC).", "r²SCAN relaxation of the stack in our DFT code, 10 runs (372 atoms): 878 to 3,690 s each on 16 vCPUs (Intel Xeon)."]}